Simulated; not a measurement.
{"formula": "C14H18Cl2N2", "space_group": "C2", "property": "effective masses", "method": {"name": "r²SCAN+rVV10 without spin–orbit coupling or phonons, as the bare bands' conductivity masses, averaged over each edge's carriers at 300 K", "program": "The DFT code and BoltzTraP2 26.3.1"}, "notes": ["A carrier's mass is the harmonic mean over directions.", "The distance to the next band is the least at one k-point, among the states within 0.1 eV of the edge.", "Values are capped at 50 mₑ. A heavier mass is only rough, and the interpolation's noise can make it far too light.", "Coordinates of k are in the reciprocal axes of the conventional cell.", "The remaining notes are on the crystal's structure and ground state.", "In a crystal of molecules, the gap in r²SCAN+rVV10 was typically 35 to 45% narrower than by G₀W₀ in our tests."], "structure": {"cell": {"a": 23.865, "b": 6.107, "c": 4.735, "beta": 101.58}, "sites": [["C", "4c", 0.0299, 0, 0.4765], ["C", "4c", 0.047, 0.8284, 0.3178], ["C", "4c", 0.0566, 0.3416, 0.7817], ["C", "4c", 0.0702, 0.1608, 0.5926], ["C", "4c", 0.1018, 0.8166, 0.2619], ["C", "4c", 0.1254, 0.1489, 0.5366], ["C", "4c", 0.1402, 0.9801, 0.3707], ["H", "4c", 0.0109, 0.3544, 0.7734], ["H", "4c", 0.0162, 0.7024, 0.2355], ["H", "4c", 0.0777, 0.3112, 1.0058], ["H", "4c", 0.0726, 0.4981, 0.719], ["H", "4c", 0.1148, 0.6832, 0.1388], ["H", "4c", 0.1566, 0.2734, 0.624], ["H", "4c", 0.2042, 0.8397, 0.1913], ["H", "4c", 0.2054, 0.1172, 0.1983], ["H", "4c", 0.2288, 0.974, 0.5003], ["N", "4c", 0.1975, 0.9767, 0.3082], ["Cl", "4c", 0.2131, 0.4715, 0.1205]], "relaxed_in": "r²SCAN+rVV10", "starting_structure": "a measured one from the Crystallography Open Database"}, "values": {"electron_mass_mₑ": 3.2, "electron_masses_by_direction_mₑ": {"along b": 2.1, "along c": 2.3, "normal to the bc plane": "over 50"}, "electron_density_of_states_mass_mₑ": 3.8, "effective_density_of_conduction_states_at_300_K_per_cm3": 1.8e+20, "conduction_bottom_at": "zone-boundary point k = (0.5, 0.5, 0)", "distance_to_the_next_conduction_band_eV": 0.14, "hole_mass_mₑ": 5.1, "hole_masses_by_direction_mₑ": {"along c": 1.8, "normal to the bc plane": 39, "along b": 47}, "hole_density_of_states_mass_mₑ": 6.6, "effective_density_of_valence_states_at_300_K_per_cm3": 4.3e+20, "valence_top_at": "zone-boundary point k = (0, 0, 0.5)", "distance_to_the_next_valence_band_eV": 0.18}, "ground_state": {"method": "r²SCAN+rVV10", "program": "dft", "energy_above_hull_meV_per_atom": 131, "magnetic_order": "none"}, "notes_on_the_results": {"notes": ["Electrons, whose edge lies at the zone-boundary point k = (0.5, 0.5, 0): 2.06 mₑ along b, 2.30 along c and 200 normal to the bc plane, with a harmonic mean of 3.24. Their density-of-states mass, with all bands and valleys, is 3.77 mₑ. At the edge's own wavevector, the next band lies 0.24 eV higher. Among the states within 0.1 eV of the edge, that vertical distance falls to about 0.14 eV."], "on_the_method": {"known_error": "We have no test on crystals of molecules or on bands as narrow as its electrons' and holes', whose masses depend strongly on the functional, and whose real carriers often hop as small polarons."}}, "run_times": {"this_property": ["r²SCAN+rVV10 single point with band energies, 5 runs (36 atoms, 25 k-points): from 11 s (bands at 50 k-points) to 34 s (bands at 286 k-points) on 16 vCPUs, summing to 1.9 min.", "r²SCAN+rVV10 single point with band energies (36 atoms, 25 k-points, bands at 1 k-point): 12 s on 4 vCPUs (Intel Xeon).", "BoltzTraP2, band interpolation and Boltzmann transport (36 atoms, 7 bands, 370 irreducible k-points): 6 s on 4 vCPUs (AMD EPYC).", "Together these used 32 vCPU-minutes."]}}